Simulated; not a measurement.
{"formula": "FeRh6Ga5", "space_group": "Cmmm", "property": "orbital make-up of the electronic states", "method": {"name": "r²SCAN, with Löwdin's projections of the states", "program": "our DFT code", "known_error": "In our tests on 61 crystals, our DFT code and VASP agreed within 0.05 eV on a centre and 1 point on a share nine times in ten, but another choice of orbitals often changes a share by 10 to 60% of itself, and typically moves a centre by 0.1 eV, or by 0.3 for an early metal's d and 0.7 for a metal's p."}, "notes": ["Our DFT code projects the states on free atoms' orbitals, made orthogonal by Löwdin's method, and our own script averages over energy, so counts and shares are approximate.", "A shell's centre is the mean energy of the middle 80% of its filled states, over all its element's atoms, and its marks are the means around their 10% and 90% points. Its count includes its share of the bonds, so a formally empty shell has one too.", "Energies are from the Fermi level, and states are counted down to −12 eV, or −17 for Ga 4s and Ga 4p. A shell may have gaps between its marks, so its centre is a mean and needn't be a level. Weight in a distant band can pull a mark far out, and the centre too.", "Densities of states are of both spins, and are converged to about 5%, except beside narrow peaks and in dips. Those at the Fermi level are averaged over about 0.1 eV, so beside a steep edge they take in its tail.", "The rest of the states lies in shells that aren't named, such as most elements' outer s, or in no orbital, as between the atoms. Most metals' empty p shells aren't projected on, so their neighbours' counts and shares take in part of that weight.", "The remaining notes are on the crystal's structure and ground state.", "r²SCAN can give a metal moments that are too large, or that the real one lacks, and can choose the wrong order."], "structure": {"cell": {"a": 4.239, "b": 12.746, "c": 5.985}, "sites": [["Fe", "2a", 0, 0, 0], ["Rh", "4l", 0, 0.5, 0.2529], ["Rh", "8n", 0, 0.1679, 0.2506], ["Ga", "2d", 0, 0, 0.5], ["Ga", "4i", 0, 0.337, 0], ["Ga", "4j", 0, 0.3334, 0.5]], "relaxed_in": "r²SCAN", "starting_structure": "a calculated one from the Alexandria database"}, "values": {"filled_shells": {"Fe 3d": {"electrons_per_atom": 6.4, "centre_eV": -4.08, "lower_mark_eV": -5.7, "upper_mark_eV": -1.4}, "Rh 4d": {"electrons_per_atom": 8.4, "centre_eV": -3.22, "lower_mark_eV": -5.7, "upper_mark_eV": -1.5}, "Ga 4s": {"electrons_per_atom": 1.0, "centre_eV": -8.23, "lower_mark_eV": -10.3, "upper_mark_eV": -4.7}, "Ga 4p": {"electrons_per_atom": 2.1, "centre_eV": -4.79, "lower_mark_eV": -8.6, "upper_mark_eV": -1.9}}, "states_at_the_fermi_level_per_eV_per_atom": 0.31, "mean_states_per_eV_per_atom_in_ranges_from_the_fermi_level": {"−1.5 to 0 eV": 0.33, "−0.3 to 0 eV": 0.25, "0 to 0.3 eV": 0.48, "0 to 1.5 eV": 0.61}, "shares_at_the_fermi_level_percent": {"Rh 4d": 56, "Fe 3d": 24, "Ga 4p": 15, "Ga 4s": 1, "the rest": 4}, "states_at_the_fermi_level_per_eV_per_atom_of_its_element": {"Fe 3d": 0.88, "Rh 4d": 0.34, "Ga 4s": 0.01, "Ga 4p": 0.11}}, "ground_state": {"method": "r²SCAN", "program": "our DFT code", "energy_above_hull_meV_per_atom": 0, "magnetic_order": "antiferromagnetic"}, "notes_on_the_results": {"notes": ["Within 1.5 eV of the Fermi level the density of states, per eV and atom and averaged over about 0.1 eV, is highest (0.88) at the lower end of that range. Within 1.5 eV of the Fermi level it is lowest (0.21) at −0.30 eV."]}, "run_times": {"this_property": ["Our DFT code, r²SCAN single point with density of states (24 atoms, 162 k-points, 1,056-point k-mesh for the density of states, spin-polarised): 91 s on 16 vCPUs (AMD EPYC)."]}}